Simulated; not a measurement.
{"formula": "CaLa4Zn5", "space_group": "P4/mmm", "property": "orbital make-up of the electronic states", "method": {"name": "r²SCAN, with Löwdin's projections of the states", "program": "our DFT code", "known_error": "In our tests on 61 crystals, our DFT code and VASP agreed within 0.05 eV on a centre and 1 point on a share nine times in ten, but another choice of orbitals often changes a share by 10 to 60% of itself, and typically moves a centre by 0.1 eV, or by 0.3 for an early metal's d and 0.7 for a metal's p."}, "notes": ["Our DFT code projects the states on free atoms' orbitals, made orthogonal by Löwdin's method, and our own script averages over energy, so counts and shares are approximate.", "A shell's centre is the mean energy of the middle 80% of its filled states, over all its element's atoms, and its marks are the means around their 10% and 90% points. Its count includes its share of the bonds, so a formally empty shell has one too.", "In our tests against measurement (in arXiv:1505.05245 and arXiv:2007.11150), r²SCAN put the d states of Zn and Cd 1.6 to 3.2 eV too high.", "Energies are from the Fermi level, and states are counted down to −12 eV, or −17 for La 5d and Zn 3d. A shell may have gaps between its marks, so its centre is a mean and needn't be a level. Weight in a distant band can pull a mark far out, and the centre too.", "Densities of states are of both spins, and are converged to about 5%, except beside narrow peaks and in dips. Those at the Fermi level are averaged over about 0.1 eV, so beside a steep edge they take in its tail.", "The rest of the states lies in shells that aren't named, such as most elements' outer s, or in no orbital, as between the atoms. Most metals' empty p shells aren't projected on, so their neighbours' counts and shares take in part of that weight.", "The empty d shell of Ca is projected on for the shares, and not for the counts.", "The d shells of Ca and La are wide enough to take in part of the neighbours' states, so their weight in the filled states and at the Fermi level can be too high.", "The f shell of La is empty in the free atom, so its count is mixed in from other states, and its weight in the filled states and at the Fermi level depends much on the projection."], "caution": "The crystal's structure or ground state is in some doubt; see the notes after the results.", "values": {"filled_shells": {"La 5d": {"electrons_per_atom": 2.7, "centre_eV": -1.56, "lower_mark_eV": -4.3, "upper_mark_eV": -0.2}, "La 4f": {"electrons_per_atom": 0.2, "centre_eV": -0.94, "lower_mark_eV": -3.9, "upper_mark_eV": -0.1}, "Zn 3d": {"electrons_per_atom": 10.0, "centre_eV": -7.19, "lower_mark_eV": -7.3, "upper_mark_eV": -7.1}}, "states_at_the_fermi_level_per_eV_per_atom": 0.77, "mean_states_per_eV_per_atom_in_ranges_from_the_fermi_level": {"−1.5 to 0 eV": 0.78, "−0.3 to 0 eV": 0.82, "0 to 0.3 eV": 0.85, "0 to 1.5 eV": 0.91}, "shares_at_the_fermi_level_percent": {"La 5d": 62, "La 4f": 7, "Ca 3d": 6, "Zn 3d": 1, "the rest": 24}, "states_at_the_fermi_level_per_eV_per_atom_of_its_element": {"Ca 3d": 0.48, "La 5d": 1.19, "La 4f": 0.13, "Zn 3d": 0.013}}, "structure": {"cell": {"a": 3.737, "c": 18.68}, "sites": [["Ca", "1a", 0, 0, 0], ["La", "2g", 0, 0, 0.1981], ["La", "2g", 0, 0, 0.3983], ["Zn", "1d", 0.5, 0.5, 0.5], ["Zn", "2h", 0.5, 0.5, 0.0981], ["Zn", "2h", 0.5, 0.5, 0.299]], "relaxed_in": "r²SCAN", "starting_structure": "a calculated one from the Alexandria database"}, "ground_state": {"method": "r²SCAN", "program": "our DFT code", "energy_above_hull_meV_per_atom": 13, "magnetic_order": "ferrimagnetic", "kind_of_order_is_decided_in_this_method": false}, "notes_on_the_results": {"notes": ["Within 1.5 eV of the Fermi level the density of states, per eV and atom and averaged over about 0.1 eV, is highest (1.53) at +1.30 eV. Within 1.5 eV of the Fermi level it is lowest (0.35) at +0.85 eV.", "The remaining notes are on the crystal's structure and ground state.", "The magnetic order is undecided, since the lowest states are too close to rank with confidence. DFT often gives a metal weak moments that the real one lacks, so this one's may not be real."]}, "run_times": {"this_property": ["Our DFT code, r²SCAN single point with density of states, 2 runs (10 atoms, 300 k-points, 1,296-point k-mesh for the density of states, spin-polarised): 62 to 66 s each on 16 vCPUs (AMD EPYC).", "Of these, the runs added for the analysis of the shells (methods run: r²SCAN) used 18 vCPU-minutes.", "Of these, the runs added for the analysis of the Fermi level (methods run: r²SCAN) used 17 vCPU-minutes.", "A calculation may also rest on runs that weren't added for it."]}}